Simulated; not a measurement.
{"formula": "Co2WGa", "space_group": "P4/mmm", "property": "Bader charges", "method": {"name": "r²SCAN, with Bader's analysis of the density", "program": "our DFT code", "known_error": "In our tests on over 100 crystals, our DFT code's and VASP's mean charges of an element differed by 0.01 e in the median, and by about 0.3 e at most, in perchlorates, where our DFT code's match a calculation with all the electrons."}, "notes": ["A Bader charge is not an oxidation state: in a salt it's usually smaller, and in an alloy it also counts how the atoms share the space.", "Our own script averages the atoms' charges, and gives any maximum of the density on a bond between two like atoms of a non-metal or metalloid to those atoms.", "Electrons between the atoms, as in an electride, count as an atom's unless the density has a maximum there.", "The values leave out spin–orbit coupling.", "The remaining notes are on the crystal's structure and ground state.", "r²SCAN puts the magnetic metals Cr, Fe and Co too low in energy beside many of their compounds, so one that has been made can seem unstable, most of all where that element is among its competing phases.", "r²SCAN can give a metal moments that are too large, or that the real one lacks, and can choose the wrong order."], "values": {"mean_charges_e": {"Co": -0.33, "W": 0.44, "Ga": 0.22}, "mean_basin_volumes_Å3": {"Co": 11.8, "W": 14.6, "Ga": 11.8}}, "structure": {"cell": {"a": 2.757, "c": 6.59}, "sites": [["Co", "2g", 0, 0, 0.2646], ["W", "1c", 0.5, 0.5, 0], ["Ga", "1d", 0.5, 0.5, 0.5]], "relaxed_in": "r²SCAN", "starting_structure": "a calculated one from the Alexandria database"}, "ground_state": {"method": "r²SCAN", "program": "our DFT code", "energy_above_hull_meV_per_atom": 47, "magnetic_order": "antiferromagnetic"}, "run_times": {"this_property": ["Our DFT code, r²SCAN single point with Bader charges (8 atoms, 972 k-points, spin-polarised): 72 s on 4 vCPUs (AMD EPYC)."]}}